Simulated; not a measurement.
{"formula": "Ag2SnBi", "space_group": "Pbcm", "property": "relaxed structure and formation energy", "method": {"name": "r²SCAN+rVV10", "program": "dft"}, "notes": ["A learned potential took the relaxation's first steps, and DFT finished it. No distortion of lower symmetry was looked for, except any that an order of spins or orbitals brings, so the crystal may be unstable against one.", "The values with spin–orbit coupling rest on a further run, with no atom moved. All the others leave it out.", "The hull is built from a list of measured and predicted phases of these elements, in the same method. Most of those were relaxed by a learned potential and then loosely by DFT, which in a few left the potential's cell as it was.", "In our tests the cohesive energies of 22 transition metals missed by 0.4 eV per atom on average, and a compound carries its elements' errors in proportion.", "Without spin–orbit coupling, which lowers free atoms of Tl, Pb, Bi and Po, the cohesive energy is too high.", "The states at the Fermi level are averaged over about 0.1 eV.", "A label such as Ag1 counts that element's sites, in the structure's order.", "The formation energy is relative to fcc Ag, grey Sn and rhombohedral Bi.", "Our list of phases has no other structure of this formula, so none was compared."], "values": {"formation_energy_eV_per_atom": 0.097, "energy_above_hull_meV_per_atom": 97, "cohesive_energy_eV_per_atom": 2.99, "band_gap_eV": 0.0, "states_at_fermi_level_per_eV_per_atom": 0.35, "unenhanced_sommerfeld_coefficient_mJ_per_K2_per_mol_of_atoms": 0.82, "density_g_per_cm3": 9.43, "volume_Å3_per_atom": 23.93, "magnetic_order": "none", "formation_energy_with_spin_orbit_eV_per_atom": 0.102, "band_gap_with_spin_orbit_eV": 0.0, "states_at_fermi_level_with_spin_orbit_per_eV_per_atom": 0.35, "dimensions_of_bonding": 3, "is_polar": false, "nearest_neighbours_Å": {"Ag–Ag": 2.78, "Ag–Sn": 2.85, "Ag–Bi": 2.98}, "neighbours": {"Ag1": "2 Ag at 2.78 Å, 4 Sn (2 at 2.85 and 2 at 2.88 Å) and 2 Bi at 2.98 Å", "Ag2": "2 Ag at 2.78 Å, 2 Sn at 2.86 Å and 4 Bi (2 at 2.98 and 2 at 3.03 Å)", "Sn": "6 Ag (2 at 2.85, 2 at 2.86 and 2 at 2.88 Å) and 2 Sn at 3.64 Å", "Bi": "6 Ag (4 at 2.98 and 2 at 3.03 Å)"}, "shortest_distances_of_other_pairs_Å": {"Bi–Bi": 3.65, "Sn–Bi": 3.96}, "lowest_mixture_of_other_formulas": [{"formula": "Ag", "share_of_atoms": 0.5}, {"formula": "Bi", "share_of_atoms": 0.25}, {"formula": "Sn", "share_of_atoms": 0.25}], "energy_above_that_mixture_meV_per_atom": 97}, "structure": {"cell": {"a": 9.049, "b": 7.601, "c": 5.567}, "sites": [["Ag", "4c", 0.1252, 0.25, 0], ["Ag", "4c", 0.6522, 0.25, 0], ["Sn", "4d", 0.1103, 0.5813, 0.25], ["Bi", "4d", 0.385, 0.0944, 0.25]], "relaxed_in": "r²SCAN+rVV10", "before_relaxation": {"source": "a calculated one from the Alexandria database", "space_group": "Pbcm", "cell": {"a": 8.905, "b": 7.952, "c": 5.663}, "sites": [["Ag", "4c", 0.1137, 0.25, 0], ["Ag", "4c", 0.6409, 0.25, 0], ["Sn", "4d", 0.1216, 0.5698, 0.25], ["Bi", "4d", 0.3745, 0.0844, 0.25]]}}, "notes_on_the_results": {"notes": ["No lower state came from starting with parallel or opposed spins."], "on_the_method": {"known_error": "On compounds with a large volume per atom in our tests, it missed measured formation enthalpies by 0.06 eV per atom and volumes by 1.7% on average. Its competing phases and elements may have used any of our builds. Put on one zero, their energies agreed within 0.13 meV per atom in nine of ten, but about one magnetic run in fifty ended in another state."}}, "run_times": {"relaxation_and_ground_state": ["The learned potential PET-MAD, first guess at the structure, which DFT may not use (16 atoms): 10 s on 4 vCPUs (Intel Xeon).", "r²SCAN+rVV10 single point, 4 runs (16 atoms): from 40 s (24 k-points, spin-polarised) to 51 s (96 k-points, light settings) on 4 vCPUs (Intel Xeon), summing to 3.1 min.", "r²SCAN+rVV10 single point, 9 runs: from 6 s (16 atoms, 90 k-points, spin-polarised, light settings) to 63 s (32 atoms, 48 k-points, spin-polarised, light settings) on 16 vCPUs, summing to 3.5 min.", "r²SCAN+rVV10 relaxation, 2 runs (16 atoms): 17 s (120 k-points, 5 steps) and 56 s (250 k-points, 6 steps) on 16 vCPUs.", "r²SCAN+rVV10 single point with band energies (16 atoms, 120 k-points, bands at 135 k-points): 38 s on 16 vCPUs (Intel Xeon).", "r²SCAN+rVV10 single point with density of states (16 atoms, 54 k-points, 432-point k-mesh for the density of states): 25 s on 16 vCPUs (Intel Xeon).", "r²SCAN+rVV10+SOC single point with density of states (16 atoms, 54 k-points, 432-point k-mesh for the density of states): 53 s on 16 vCPUs (AMD EPYC).", "Together these used 2.0 vCPU-hours."]}}